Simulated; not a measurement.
{"formula": "Cs2Co3(N3)8", "space_group": "P2_1/c", "property": "Bader charges", "method": {"name": "r²SCAN, with Bader's analysis of the density", "program": "our DFT code", "known_error": "In our tests on over 100 crystals, our DFT code's and VASP's mean charges of an element differed by 0.01 e in the median, and by about 0.3 e at most, in perchlorates, where our DFT code's match a calculation with all the electrons."}, "notes": ["Sites are numbered by element in the order of the structure's list, and are given only where an element's atoms differ by 0.05 e or more.", "A Bader charge is not an oxidation state: in a salt it's usually smaller, and in an alloy it also counts how the atoms share the space.", "Our own script averages the atoms' charges, and gives any maximum of the density on a bond between two like atoms of a non-metal or metalloid to those atoms.", "The remaining notes are on the crystal's structure and ground state.", "r²SCAN makes azides too stable beside N₂. So an azide can seem stable though the real one would release energy by giving off N₂.", "r²SCAN can choose the wrong magnetic order, or give one to a crystal that really has none."], "caution": "The crystal's structure or ground state is in some doubt; see the notes after the results.", "values": {"mean_charges_e": {"Cs": 0.91, "Co": 1.34, "N": -0.24}, "charges_of_unlike_sites_e": {"N1": -0.39, "N2": -0.41, "N3": -0.45, "N4": -0.19, "N5": -0.31, "N6": -0.23, "N7": -0.2, "N8": -0.2, "N9": -0.2, "N10": -0.12, "N11": -0.15, "N12": -0.08}, "mean_basin_volumes_Å3": {"Cs": 37.0, "Co": 9.4, "N": 14.0}}, "structure": {"cell": {"a": 11.443, "b": 5.578, "c": 15.91, "beta": 115.82}, "sites": [["Cs", "4e", 0.4538, 0.1391, 0.8436], ["Co", "2a", 0, 0, 0], ["Co", "4e", -0.0016, 0.5007, 0.8936], ["N", "4e", 0.1073, 0.6843, 0.6244], ["N", "4e", 0.1023, 0.6814, 0.4395], ["N", "4e", 0.1103, 0.1662, 0.5295], ["N", "4e", 0.1261, 0.2405, 0.2846], ["N", "4e", 0.1366, 0.1343, 0.7286], ["N", "4e", 0.1263, 0.1145, 0.3431], ["N", "4e", 0.2082, 0.6416, 0.4454], ["N", "4e", 0.2171, 0.6548, 0.6799], ["N", "4e", 0.2266, 0.1474, 0.5681], ["N", "4e", 0.3104, 0.6046, 0.4509], ["N", "4e", 0.3232, 0.6264, 0.7349], ["N", "4e", 0.3375, 0.1258, 0.6061]], "relaxed_in": "r²SCAN", "starting_structure": "a measured one from the Crystallography Open Database"}, "ground_state": {"method": "r²SCAN", "program": "our DFT code", "energy_above_hull_meV_per_atom": 349, "magnetic_order": "antiferromagnetic"}, "notes_on_the_results": {"notes": ["The basins leave out 4% of the cell, where the density is under 0.001 electrons per bohr³.", "The remaining notes are on the crystal's structure and ground state.", "Without a U, the gap in r²SCAN of a compound with moments on an open d shell can be several times too narrow."]}, "run_times": {"this_property": ["Our DFT code, r²SCAN single point with Bader charges, with its SCF unconverged (58 atoms, 48 k-points, spin-polarised): 19 min on 16 vCPUs (Intel Xeon).", "Our DFT code, r²SCAN single point with Bader charges (58 atoms, 48 k-points, spin-polarised): 24 min on 32 vCPUs (Intel Xeon).", "Together these used 18 vCPU-hours."]}}